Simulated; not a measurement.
{"formula": "CaAg6Al4", "space_group": "P-6m2", "property": "optical response and colour of a metal", "method": {"name": "r²SCAN", "program": "our DFT code", "known_error": "In our tests on 21 metals, its reflectance near 633 nm missed the measured one by 4 percentage points in the median, but by 19 to 28 in copper, TiN and AuAl₂, and in an earlier test by 38 in VN."}, "notes": ["The spectrum is that of independent particles, without local fields or spin–orbit coupling. The free electrons' damping isn't calculated, but taken as 0.1 eV. The transitions between bands are smeared by 0.1 eV, and their lifetimes, which would smooth peaks and dips, are left out.", "A reflectance is a flat surface's at normal incidence, and the colour is that of its mirror reflection in daylight. They and ε are means over polarisations. The film is free-standing and has that mean ε, and the sunlight is AM1.5G. The sphere is far smaller than the wavelength, and a value for a range is a mean over photon energy.", "r²SCAN puts the filled d bands of Ag too high, so any transitions from them begin too low, in a true metal by some tenths of an eV.", "The lowest plasmon is taken as the first energy at which ε₁ rises through zero with an ε₂ under 2, or under 5 if that zero is sharp. The strongest peak of energy loss can lie far higher. Over 8 eV ε₁ often grazes zero, so the plasmon can be many eV wide, and another zero could have counted. Its energy hasn't been tested against measurement."], "values": {"unscreened_plasma_energy_of_free_electrons_eV": 5.83, "least_unscreened_plasma_energy_over_polarisations_eV": 5.38, "polarisation_of_plasmon_and_onset": "along c", "lowest_plasmon_eV": 10.81, "interband_onset_eV": null, "reflectance_percent": {"450 nm": 62, "550 nm": 69, "633 nm": 71, "650 nm": 72}, "permittivity_at_633_nm": {"ε1": -13, "ε2": 13}, "interband_ε2": {"0.5 eV": 113, "0.75 eV": 68, "1 eV": 41, "1.25 eV": 26, "1.5 eV": 15, "2 eV": 13, "3 eV": 7.7, "5 eV": 4.4}, "plasmonic_quality_−ε1/ε2_at_633_nm": 0.99, "colour_CIELAB": {"L*": 86, "a*": 2, "b*": 5, "C*": 5}, "sunlight_absorbed_by_an_opaque_piece_percent": 24, "daylight_through_a_10_nm_film_percent": 31, "width_of_hyperbolic_range_eV": 0.0, "absorption_of_a_small_sphere_in_water_um2_per_um3": {"400 to 700 nm": 21, "700 to 1350 nm": 2.7}, "mean_interband_ε2_from_800_to_2500_nm": 47}, "structure": {"cell": {"a": 7.396, "c": 4.317}, "sites": [["Ca", "1a", 0, 0, 0], ["Ag", "3j", 0.5351, 0.4649, 0], ["Ag", "3k", 0.2023, 0.7977, 0.5], ["Al", "1c", "1/3", "2/3", 0], ["Al", "3k", 0.7977, 0.2023, 0.5]], "relaxed_in": "r²SCAN", "starting_structure": "a calculated one from the Alexandria database"}, "ground_state": {"method": "r²SCAN", "program": "our DFT code", "energy_above_hull_meV_per_atom": 78, "magnetic_order": "none"}, "repeats": [{"of": "a metal's optical spectrum", "report": ["Where the record gives no value, any figure that this repeat has for it isn't a value either.", "Optical spectrum by independent particles, in VASP with r²SCAN, on the structure that r²SCAN relaxed in our DFT code, without local fields or spin–orbit coupling. It takes from our DFT code what the highest bands add to ε₁. The free electrons' damping isn't calculated, but taken as 0.1 eV. VASP smears the transitions by 0.21 eV, against 0.1 in our DFT code, so more of the lowest ones' absorption can show at 0.5 eV.", "The free electrons' plasma energy is 5.64 eV (5.2 across c and 6.4 along c). The plasmon is given for light polarised along c, where the crystal conducts best. With the other transitions, the lowest plasmon lies at 10.25 eV, where that polarisation's ε₁ rises through zero and ε₂, with the free electrons' part, is 1.5.", "The transitions between bands give a mean ε₂ of 115 at 0.5 eV, 43 at 1 eV, 12 at 2 eV, 7.8 at 3 eV and 4.4 at 5 eV. For light polarised along c, their ε₂ is already over 1 at 0.3 eV, the lowest energy that is looked at, so no onset is given. A clear window, in which it stays under 1 just above the plasmon, is looked for only where the plasmon lies under 5 eV.", "At 633 nm (1.96 eV) the mean ε is −13 + 13i, so that −ε₁/ε₂ is 0.99, and a flat surface reflects 71%, as a mean over polarisations.", "It reflects 61% at 450 nm, 66% at 550 nm and 72% at 650 nm. In daylight that is a lightness L* of 85, with a* = 2 (red is positive and green negative) and b* = 5 (yellow is positive and blue negative), for a chroma of 6.", "An opaque piece absorbs 26% of sunlight (AM1.5G), and a free film 10 nm thick, with its ε averaged over directions, would pass 32% of daylight.", "A sphere of it in water, far smaller than the wavelength, has a cross-section for absorption, in μm² for each μm³, of 21 from 400 to 700 nm and 3.0 from 700 to 1350 nm, as means over photon energy. It has no strong, clear peak between 0.5 and 5 eV, but rises to 115 by 5 eV. The sphere's plasmon needs ε₁ near −3.5 and a small ε₂.", "From 800 to 2500 nm the transitions between bands give a mean ε₂ of 49. Within that range their ε₂ is 115 at 0.5 eV, 69 at 0.75 eV, 43 at 1 eV, 26 at 1.25 eV and 17 at 1.5 eV.", "Between 0.3 and 8 eV, ε₁ has opposite signs for two polarisations over no range that is 0.05 eV wide, so it isn't hyperbolic.", "These values are from the mean of the spectra on several k-meshes, whose plasma energies are 5.5, 5.6 and 5.8 eV."]}], "notes_on_the_results": {"notes": ["The free electrons' plasma energy is 5.83 eV (5.4 across c and 6.6 along c). The plasmon is given for light polarised along c, where the crystal conducts best. With the transitions between bands, the lowest plasmon lies at 10.81 eV, where that polarisation's ε₁ rises through zero and ε₂, with the free electrons' part, is 1.3.", "For light polarised along c, the ε₂ of the transitions between bands is already over 1 at 0.3 eV, the lowest energy that is looked at, so no onset is given. A clear window, in which it stays under 1 just above the plasmon, is looked for only where the plasmon lies under 5 eV.", "The absorption of a small sphere of it in water has no strong, clear peak between 0.5 and 5 eV, but rises to 118 μm² per μm³ by 5 eV. The sphere's plasmon needs ε₁ near −3.5 and a small ε₂."]}, "run_times": {"this_property": ["Our DFT code, r²SCAN single point with independent-particle optics (11 atoms, 360 k-points, 136 bands, k·p interpolation between the k-points): 63 s on 4 vCPUs (AMD EPYC)."]}}